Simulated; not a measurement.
{"formula": "CsBr", "space_group": "Pm-3m", "property": "the elastic constants, and the bulk, shear and Young's moduli", "method": {"name": "small strains, starting from the crystal as relaxed in revPBE+D3", "program": "our DFT code", "run_in": "revPBE+D3", "as_run": ["Our DFT code strained the relaxed crystal, in revPBE+D3."], "in_general": "The cell is strained slightly along each independent direction, its atoms are relaxed, and the elastic constants are read from the stresses, in the ground state's own method and magnetic order. The moduli are Hill's means for a dense polycrystal at 0 K. They say how a perfect crystal gives at first, and nothing of when it yields or breaks. Our DFT code, VASP or ABINIT gives the forces and stresses, and our own scripts fit the constants to them. Outside our DFT code they also relax the atoms, and they correct VASP's stress for its cutoff."}, "notes": ["Our DFT code strained the relaxed crystal, in revPBE+D3."], "values": {"bulk_modulus_in_GPa": 12, "shear_modulus_in_GPa": 8, "Young's_modulus_in_GPa": 19}, "structure": {"cell": {"a": 4.364}, "sites": [["Cs", "1a", 0, 0, 0], ["Br", "1b", 0.5, 0.5, 0.5]], "relaxed_in": "revPBE+D3", "starting_structure": "a measured one from the Crystallography Open Database"}, "notes_on_the_results": {"notes": ["Elastic constants in GPa (atoms relaxed under strains of about 1%): C₁₁ = 26.2, C₁₂ = 4.9, C₄₄ = 6.0.", "A polycrystal, by Hill's mean: bulk modulus 12.0 GPa, shear modulus 7.6 GPa, Young's modulus 18.8 GPa, Poisson's ratio 0.24."]}, "run_times": {"this_calculation": ["Our DFT code, revPBE+D3 relaxation in a fixed cell for the elastic constants, 2 runs (2 atoms, 256 k-points, 1 step): 2 s each on 4 vCPUs (Intel Xeon)."]}}